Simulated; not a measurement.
{"formula": "ZrS3", "space_group": "P2_1/m", "property": "the optical frequencies, with the atoms that move in each", "method": {"name": "lattice dynamics at Γ, starting from the crystal as relaxed in PBE", "program": "our DFT code", "run_in": "PBE", "as_run": ["Our DFT code calculated the vibrations at Γ by perturbation theory in PBE, for the relaxed crystal."], "in_general": "The harmonic frequencies at the zone centre of the primitive cell are calculated in the ground state's own method and magnetic order, for a metal or an insulator. They leave out the longitudinal shift, anharmonicity and the rest of the zone, so they can't show that a crystal is stable. Against 15 or more crystals' measurements, r²SCAN's and HSE06's highest frequency was typically 2 or 3% off, more if soft. Our DFT code gives the force constants, or VASP the forces on displaced atoms, from which our own scripts take them. The scripts impose the crystal's symmetry and the acoustic sum rule, and find the modes."}, "notes": ["Our DFT code calculated the vibrations at Γ by perturbation theory in PBE, for the relaxed crystal."], "structure": {"cell": {"a": 5.194, "b": 3.65, "c": 9.9, "beta": 95.23}, "sites": [["Zr", "2e", 0.2256, 0.25, 0.3596], ["S", "2e", 0.0023, 0.25, 0.8001], ["S", "2e", 0.6012, 0.25, 0.7996], ["S", "2e", 0.7414, 0.25, 0.4505]], "relaxed_in": "PBE", "starting_structure": "a calculated one from the Materials Project"}, "values": {"lowest_optical_vibration_at_Γ_in_cm⁻¹": 67, "highest_vibration_at_Γ_without_the_longitudinal_shift_in_cm⁻¹": 519}, "notes_on_the_results": {"notes": ["Optical vibrations at Γ in cm⁻¹, each with the element that has the largest share of its kinetic energy: 67 (85% S), 82 (91% S), 87 (52% Zr), 105 (53% Zr), 127 (100% S), 131 (52% S), 132 (100% S), 207 (100% S), 216 (91% S), 221 (100% S), 225 (61% S), 229 (51% Zr), 262 (77% S), 266 (79% S), 267 (69% S), 284 (58% S), 297 (91% S), 303 (80% S), 337 (71% S), 517 (99% S), 519 (99% S). In a polar crystal these are the transverse frequencies.", "Each element's frequency in cm⁻¹, if one of its atoms moved in every primitive cell, all in step, with the other atoms held, as a root mean square over sites and directions: Zr 192 and S 261. That leaves out the forces between an atom and its own copies, the nearest 3.6 Å away, so an atom that moved alone could be far faster. The root mean square of all the frequencies at Γ, with the three acoustic ones as zero, is 245 cm⁻¹."]}, "run_times": {"this_calculation": ["Our DFT code, PBE DFPT Γ-point phonons with their ground state (8 atoms, 120 k-points): 45 s on 16 vCPUs (AMD EPYC)."]}}